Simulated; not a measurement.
{"formula": "La3BiO4Se3", "space_group": "Amm2", "property": "dielectric response", "method": {"name": "r²SCAN perturbation theory, at 0 K", "program": "dft", "known_error": "In our tests of r²SCAN on salts of Pb or Bi, without spin–orbit coupling, the static permittivity was typically 17% from the measured one and up to 68% (12 crystals), and no electronic permittivity under 10 was compared with a measurement."}, "notes": ["r²SCAN can greatly overstate the polar distortion of a salt of Pb or Bi, and the frequencies and the static permittivity may then be well off.", "The indices and the reflectance, at normal incidence, hold well below the gap and above the vibrations, and the polarisability is by Clausius and Mossotti's relation. A single permittivity is a mean over directions, and the single index and the reflectance follow from the mean electronic permittivity. The principal indices are listed lowest first, and the birefringence is their spread.", "Tensors have x along a and y in the plane of a and b, and a Born tensor is that of the atom at its site's listed position, with a row for each direction of the field. An element's sites are numbered in the structure's order.", "The listed frequencies are harmonic, at Γ and transverse, with each degenerate set given once. Stability away from Γ wasn't calculated.", "The remaining notes are on the crystal's structure and ground state.", "Without spin–orbit coupling, the gap in r²SCAN of a compound of Pb, Bi or Po can be far wider than the real one, as it is in PbTe and Bi₂Te₃.", "With spin–orbit coupling a gap in r²SCAN is usually too narrow, so it needn't be nearer the real one than the gap without."], "caution": "Some of these results are doubtful; see the notes after them.", "values": {"static_permittivity": 49.9, "electronic_permittivity": 7.77, "ionic_permittivity": 42.2, "refractive_index": 2.79, "principal_refractive_indices": [2.384, 2.504, 3.367], "birefringence": 0.983, "reflectance_below_the_gap": 0.223, "electronic_polarisability_Å3_per_formula_unit": 37.9, "static_permittivity_tensor": [[59.7, 0, 0], [0, 72.7, 0], [0, 0, 17.3]], "electronic_permittivity_tensor": [[11.3, 0, 0], [0, 6.27, 0], [0, 0, 5.68]], "born_charges_e": [{"site": "La1", "mean": 4.55, "tensor": [[4.77, 0, 0], [0, 4.74, 0], [0, 0, 4.13]]}, {"site": "La2", "mean": 4.37, "tensor": [[4.21, 0, 0.17], [0, 4.53, 0], [0.4, 0, 4.35]]}, {"site": "Bi", "mean": 4.84, "tensor": [[4.17, 0, 0], [0, 6.04, 0], [0, 0, 4.3]]}, {"site": "O1", "mean": -3.07, "tensor": [[-2.94, 0, 0], [0, -3.34, 0], [0, 0, -2.93]]}, {"site": "O2", "mean": -3.15, "tensor": [[-2.9, 0, 0], [0, -3.84, 0], [0, 0, -2.71]]}, {"site": "O3", "mean": -3.07, "tensor": [[-3.4, 0, -0.51], [0, -3.01, 0], [-0.69, 0, -2.8]]}, {"site": "Se1", "mean": -3.4, "tensor": [[-5.61, 0, 0], [0, -2.45, 0], [0, 0, -2.13]]}, {"site": "Se2", "mean": -1.17, "tensor": [[0.45, 0, -0.67], [0, -2.1, 0], [-0.13, 0, -1.88]]}], "infrared_active_frequencies_cm-1": [30, 39, 73, 78, 85, 103, 104, 108, 117, 122, 125, 138, 162, 170, 186, 204, 238, 256, 302, 302, 317, 344, 396, 402, 405, 437, 441], "permittivity_that_each_adds": [11.1, 17.0, 0.0, 0.53, 0.1, 1.36, 0.03, 1.8, 1.33, 0.14, 0.99, 0.55, 0.0, 0.0, 0.0, 0.02, 2.51, 3.02, 0.0, 0.07, 0.05, 0.56, 0.01, 0.91, 0.01, 0.0, 0.02], "other_optical_frequencies_cm-1": [89, 127, 356], "highest_polar_longitudinal_frequency_cm-1": 499}, "structure": {"cell": {"a": 8.495, "b": 4.069, "c": 13.265}, "sites": [["La", "2a", 0, 0, 0], ["La", "4c", 0.2378, 0, 0.3121], ["Bi", "2b", 0.5, 0, 0.9776], ["O", "2a", 0, 0, 0.4127], ["O", "2b", 0.5, 0, 0.3862], ["O", "4c", 0.2494, 0, 0.9084], ["Se", "2a", 0, 0, 0.6892], ["Se", "4c", 0.3534, 0, 0.6407]], "relaxed_in": "r²SCAN", "starting_structure": "a calculated one, made by putting other elements into a structure from the Materials Project or the Crystallography Open Database and relaxing it with the learned potential PET-OMat"}, "ground_state": {"method": "r²SCAN", "program": "dft", "energy_above_hull_meV_per_atom": 25, "magnetic_order": "none"}, "notes_on_the_results": {"notes": ["Of the 42.2 that the ions add to the mean permittivity, 17.0 comes from the vibration at 39 cm⁻¹ (kinetic energy 75% Bi and 13% Se) and 11.1 from that at 30 cm⁻¹ (70% Se and 20% La). The polar vibrations' mean frequency, weighted by what each adds and taken over inverse squares, is 42 cm⁻¹.", "The lowest optical vibration's kinetic energy is 70% Se and 20% La, and the highest one's 97% O.", "In this method a strain lowers the structure's energy, so it is mechanically unstable, and these values are for it undistorted."]}, "run_times": {"this_property": ["r²SCAN DFPT Γ-point phonons, permittivity and Born charges with their ground state (11 atoms, 80 k-points, 300-point k-mesh for the density and further k-points of its own for the field's response): 2.2 min on 16 vCPUs (AMD EPYC).", "r²SCAN DFPT Γ-point phonons with their ground state (11 atoms, 288 k-points): 94 s on 16 vCPUs (AMD EPYC).", "Together these used 61 vCPU-minutes."]}}